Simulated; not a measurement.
{"formula": "Zr2FeNiIr2Al2", "space_group": "P-4m2", "property": "plasma frequency and Fermi velocity", "method": {"name": "r²SCAN", "program": "The DFT code and BoltzTraP2 26.3.1", "known_error": "In our tests on 28 metals, its plasma frequencies missed the measured ones by 13% in the median and were mostly too high, most of all in the magnets Fe and FeSn, at 1.7 and 2.6 times the measured."}, "notes": ["BoltzTraP2 interpolated the bands from 89 irreducible k-points. The sums over the Fermi surface are at 300 K, without spin–orbit coupling. The plasma frequency is Drude's, unscreened. All electrons are taken to have one mean free path λ, which isn't calculated. Correlations that make electrons heavier are left out.", "These are the figures of the magnetic order that is given, and can change much with that order.", "The remaining notes are on the crystal's structure and ground state.", "r²SCAN puts the magnetic metals Cr, Fe and Co too low in energy beside many of their compounds, so one that has been made can seem unstable, most of all where that element is among its competing phases.", "r²SCAN can give a metal moments that are too large, or that the real one lacks, and can choose the wrong order."], "structure": {"cell": {"a": 4.424, "c": 6.171}, "sites": [["Zr", "2g", 0, 0.5, 0.25], ["Fe", "1a", 0, 0, 0], ["Ni", "1c", 0.5, 0.5, 0.5], ["Ir", "1b", 0.5, 0.5, 0], ["Ir", "1d", 0, 0, 0.5], ["Al", "2g", 0, 0.5, 0.7536]], "relaxed_in": "r²SCAN", "starting_structure": "a calculated one from the Open Quantum Materials Database"}, "values": {"plasma_frequency_eV": 3.69, "rms_fermi_velocity_1e5_m_per_s": 4.49, "resistivity_times_mean_free_path_1e-16_ohm_m2": 17.0, "lowest_plasma_frequency_eV": 2.89, "highest_plasma_frequency_eV": 4.03, "resistivity_times_mean_free_path_along_best_axis_1e-16_ohm_m2": 14.5, "resistivity_times_mean_free_path_along_worst_axis_1e-16_ohm_m2": 25.3}, "ground_state": {"method": "r²SCAN", "program": "dft", "energy_above_hull_meV_per_atom": 67, "magnetic_order": "antiferromagnetic"}, "notes_on_the_results": {"notes": ["The plasma frequency is 4.03 eV in the ab plane and 2.89 along c, with a root mean square of 3.69. On their own k-mesh, these sums have 0.39 states per eV and atom at the Fermi level.", "The resistivity times λ is 14.5 × 10⁻¹⁶ Ω m² in the ab plane and 25.3 along c, with a harmonic mean of 17.0."]}, "run_times": {"this_property": ["r²SCAN single point with band energies, 3 runs (16 atoms, 392 k-points, spin-polarised): from 44 s (bands at 46 k-points) to 1.9 min (bands at 320 k-points) on 16 vCPUs (AMD EPYC), summing to 3.5 min.", "BoltzTraP2, band interpolation and Boltzmann transport, 2 runs (16 atoms, 16 bands): 4 s (46 irreducible k-points) and 4 s (89 irreducible k-points) on 4 vCPUs (AMD EPYC).", "Together these used 57 vCPU-minutes."]}}